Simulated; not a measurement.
{"formula": "Ti5NbFe4", "space_group": "P4/mmm", "property": "Bader charges", "method": {"name": "r²SCAN, with Bader's analysis of the density", "program": "our DFT code", "known_error": "In our tests on over 100 crystals, our DFT code's and VASP's mean charges of an element differed by 0.01 e in the median, and by about 0.3 e at most, in perchlorates, where our DFT code's match a calculation with all the electrons."}, "notes": ["Sites are numbered by element in the order of the structure's list, and are given only where an element's atoms differ by 0.05 e or more.", "A Bader charge is not an oxidation state: in a salt it's usually smaller, and in an alloy it also counts how the atoms share the space.", "Our own script averages the atoms' charges, and gives any maximum of the density on a bond between two like atoms of a non-metal or metalloid to those atoms.", "Electrons between the atoms, as in an electride, count as an atom's unless the density has a maximum there.", "The remaining notes are on the crystal's structure and ground state.", "r²SCAN puts the magnetic metals Cr, Fe and Co too low in energy beside many of their compounds, so one that has been made can seem unstable, most of all where that element is among its competing phases."], "values": {"mean_charges_e": {"Ti": 1.22, "Nb": -0.6, "Fe": -1.38}, "charges_of_unlike_sites_e": {"Ti1": 1.31, "Ti2": 1.31, "Ti3": 1.09, "Fe1": -1.32, "Fe2": -1.43}, "mean_basin_volumes_Å3": {"Ti": 9.9, "Nb": 21.1, "Fe": 16.4}}, "structure": {"cell": {"a": 2.947, "c": 15.729}, "sites": [["Ti", "1a", 0, 0, 0], ["Ti", "2g", 0, 0, 0.1864], ["Ti", "2g", 0, 0, 0.3723], ["Nb", "1d", 0.5, 0.5, 0.5], ["Fe", "2h", 0.5, 0.5, 0.0935], ["Fe", "2h", 0.5, 0.5, 0.2809]], "relaxed_in": "r²SCAN", "starting_structure": "a calculated one from the Alexandria database"}, "ground_state": {"method": "r²SCAN", "program": "our DFT code", "energy_above_hull_meV_per_atom": 22, "magnetic_order": "none"}, "run_times": {"this_property": ["Our DFT code, r²SCAN single point with Bader charges (10 atoms, 676 k-points): 31 s on 4 vCPUs (AMD EPYC)."]}}